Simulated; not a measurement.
{"subject": "GaN with Si on 2.08% of the N sites (9.2×10²⁰ cm⁻³)", "series": ["Dopants on 2.08% of the N sites of GaN (9.2×10²⁰ cm⁻³)", "Si on N in GaN"], "host": {"name": "GaN", "space_group": "P6_3mc", "conventional_vectors_ang": {"a": [1.592, 2.757, 0.0], "b": [1.592, -2.757, 0.0], "c": [0.0, 0.0, -5.184]}, "about": "Its lattice was relaxed beforehand in our DFT code, with r²SCAN.", "conduction_edge_at": "Γ", "valence_edge_at": "Γ"}, "cell": {"about": "One neutral dopant in a periodic cell with the undoped lattice, so the dopants form an ordered array, all of them substitutional, with no pairs, clusters or compensating defects. It doesn't show whether so much can be dissolved, or how much of it would be active in a real sample. In particular, one neutral dopant can't form a negative DX centre by taking another's electron.", "formula": "Ga48N47Si", "nearest_dopants_apart_ang": 10.4, "vectors_ang": [[0.0, 0.0, 10.369], [0.0, 11.029, 0.0], [-9.552, 5.515, 0.0]]}, "structure": {"method": "r²SCAN in VASP 6.6.1 (our patched build), on a k-mesh of 3×3×3, through Γ, with our own optimiser. PBEsol first relaxed 6 starts with no symmetry in a cell of 72 atoms: the dopant on its site, with its neighbours moved out or in, with a bond broken in either of two ways, and shaken. r²SCAN then relaxed the lowest few there, each with the symmetry that it nearly had, and the best once more with no symmetry and a bond stretched. The lowest, and up to three others that might be lower at this concentration, were then relaxed in this cell. A form with less symmetry is taken only if it's lower by about 0.03 eV. In r²SCAN, a dopant whose valence differs from the replaced atom's began with a moment, and unless one is given lost it, or was lower without it. A hybrid's own relaxation, which wasn't run, might trap a carrier that this leaves free.", "site": "N site, beside 4 Ga", "point_group": "3m", "keeps_the_site's_symmetry": true, "dopant's_move_ang": 0.04, "bonds_ang": ["Ga 2.211", "Ga 2.236", "Ga 2.236", "Ga 2.236"], "moment_bohr_magnetons": 1.0, "the_replaced_atom's_bonds_ang": ["Ga 1.946", "Ga 1.946", "Ga 1.946", "Ga 1.954"], "atoms_near_the_dopant_ang": ["Si 0.000 0.000 0.000", "Ga 0.000 0.000 -2.211", "Ga 0.000 2.087 0.801", "Ga -1.808 -1.044 0.801", "Ga 1.808 -1.044 0.801", "Ga 0.000 0.000 3.219", "N -1.620 2.834 0.041", "N 3.264 -0.014 0.041", "N 1.620 2.834 0.041", "N -1.644 -2.820 0.041", "N -3.265 -0.014 0.041", "N 1.644 -2.820 0.041", "N 0.000 1.899 -2.665", "N -1.645 -0.950 -2.665", "N 1.645 -0.950 -2.665", "N 0.000 1.904 2.727", "N -1.649 -0.952 2.727", "N 1.649 -0.952 2.727", "Ga -1.572 2.760 -1.920", "Ga 3.176 -0.018 -1.920", "Ga 1.573 2.760 -1.920", "Ga -1.604 -2.742 -1.920", "Ga -3.176 -0.018 -1.920", "Ga 1.604 -2.742 -1.920", "Ga 3.163 1.826 0.677", "Ga 0.000 -3.653 0.677", "Ga -3.163 1.826 0.677"]}, "lattice_strain": {"method": "r²SCAN in VASP 6.6.1 (our patched build): the doped cell's stress, less the undoped cell's and corrected for the plane waves' cutoff and the forces left on its atoms, over the host's stiffness. This is the strain that would free the cell, to first order, averaged over the dopant's orientations. It includes the free carriers' own effect. The bands below are at the undoped lattice, and the gap's further change is the undoped host's under this strain, in r²SCAN.", "known_error": "Against measured lattices, for 17 dopants in Si, Ge, diamond, GaAs, GaSb and two oxides, the median error in the strain over the dopants' density was 0.25 Å³, or 9%, with every sign right, which passed our check. In those oxides, Nb's in SrTiO₃ was 1% too large, and Sn's in In₂O₃ 37% too small. It has no layered host.", "mean_linear_strain_percent": 0.517, "by_axis_percent": {"across c": 0.427, "along c": 0.695}, "linear_strain_over_the_dopants'_density_ang3": 5.64, "gap's_further_change_eV": -0.117}, "bands": {"method": "Each method is a self-consistent run in VASP 6.6.1 (our patched build) on the structure above, with a Gaussian smearing of 0.08 eV and no spin–orbit coupling. Our own script unfolds its orbitals by projecting them on the host's Bloch states. A doped cell's band edge is where most of the weight of the host's edge state has gone, so the dopant's own states may lie in the gap beyond it. Where the dopant splits degenerate states, an edge or valley is the mean of those that fold onto one k-point of the cell. Changes are from the same cell with no dopant, and an edge's own shift is against the mean potential at the cores of the host's atoms beyond the dopant's neighbours. A share on an atom is that of the weight within all the atoms' spheres. Carriers count as free where over half of their orbital (or 35%, if that gives a whole number of them) lies on the host's few states nearest the edge, or nearly all on its nearest dozen, and the edge itself holds some. Two filled orbitals that share one such state evenly count as one. The plane waves reach 430 eV, with the PAW files Ga_d_GW, N_GW and Si_GW. Levels are from the doped cell's valence edge, and their ranges are over the k-points that were run. The dopant's own are the states with over a quarter of their weight on it, within the energies that were looked at. For these levels, an edge that isn't well defined is taken as the undoped cell's, aligned by the potential at the cores, or, in a cell with no free carriers or partly filled band, as its lowest empty level, if that is higher.", "known_error": "Which of a dopant's carriers are bound, and its own levels, weren't checked against measurements, and one dopant in a cell can't be a mixture of charge states. Mo on 6.25% of In₂O₃'s In sites has no free electrons here in HSE06, though measured Mo-doped films have 2 to 5×10²⁰ cm⁻³. In our tests on F in ZnO and Al in Si, a cutoff of 620 eV with finer grids moved the meta-GGAs' change of gap, Fermi level and mass by at most 1%. For Al in 54 atoms of Si, a finer k-mesh moved HSE06's by 3%, 1% and under 1%. The array's shape matters. For 147 dopants in two shapes of cell, scaled to one concentration, r²SCAN's change of gap differed by a median of 0.012 eV (28% of it), and for one in ten by over 0.04 eV, or more than its own size. ", "r²SCAN, a meta-GGA": {"k_mesh": "3×3×3, through Γ", "spin": "It was started with a moment, and the array's moments are all parallel. An edge's level is the two spins' mean.", "outcome": "It gives no free carriers to the host's bands. The Fermi level lies in a partly filled band of the dopant's own making.", "moment_bohr_magnetons": {"cell": 1.0, "in_the_dopant's_sphere": 0.18, "in_its_neighbours'": 0.15}, "undoped_gap_eV": 2.326, "conduction_edge": {"shift_eV": 0.102, "weight_kept_percent": 94, "on_the_dopant_percent": 0.8, "minority_spin_over_majority_eV": 0.013}, "valence_edge": {"note": "It isn't well defined, since the dopant spreads its weight over levels that lie well apart.", "split_in_the_majority_spin_between": [{"shift_eV": -0.15, "weight_percent": 68}, {"shift_eV": 0.645, "weight_percent": 26}]}, "valence_band_at_the_level_that_one_hole_for_each_dopant_would_reach": {"slope_over_the_undoped_band's": 0.92, "at_each_pair_of_k_points": [0.91, 0.92], "with_only_the_seven_nearest_put_down_to_the_array": 0.89, "with_the_array's_own_slowing": 0.65, "weight_kept_percent": 73, "on_the_dopant_percent": 0.6, "mostly_in_its_shell": "p", "on_the_replaced_atom_when_undoped_percent": 1.6}, "impurity_bands_in_the_gap": [{"spin": "majority", "mean_eV": 0.59, "range_eV": [0.46, 0.65], "filled_percent": 100, "on_the_dopant_percent": 21, "on_its_neighbours_percent": 25, "can_hold_electrons": 3}, {"spin": "minority", "mean_eV": 0.88, "range_eV": [0.66, 1.04], "filled_percent": 67, "on_the_dopant_percent": 22, "on_its_neighbours_percent": 27, "can_hold_electrons": 3}], "energies_looked_at_eV": [-1.3, 5.9]}, "TASK, a meta-GGA made for band gaps": {"k_mesh": "3×3×3, through Γ", "spin": "It was started with a moment, and the array's moments are all parallel. An edge's level is the two spins' mean.", "outcome": "It gives no free carriers to the host's bands. The Fermi level lies in a partly filled band of the dopant's own making.", "moment_bohr_magnetons": {"cell": 1.0, "in_the_dopant's_sphere": 0.2, "in_its_neighbours'": 0.15}, "undoped_gap_eV": 2.98, "conduction_edge": {"shift_eV": 0.105, "weight_kept_percent": 94, "on_the_dopant_percent": 0.7, "minority_spin_over_majority_eV": 0.014}, "valence_edge": {"note": "It isn't well defined, since the dopant spreads its weight over levels that lie well apart.", "split_in_the_majority_spin_between": [{"shift_eV": -0.154, "weight_percent": 69}, {"shift_eV": 0.69, "weight_percent": 25}]}, "valence_band_at_the_level_that_one_hole_for_each_dopant_would_reach": {"slope_over_the_undoped_band's": 0.91, "at_each_pair_of_k_points": [0.91, 0.92], "with_only_the_seven_nearest_put_down_to_the_array": 0.89, "with_the_array's_own_slowing": 0.65, "weight_kept_percent": 73, "on_the_dopant_percent": 0.6, "mostly_in_its_shell": "p", "on_the_replaced_atom_when_undoped_percent": 1.6}, "impurity_bands_in_the_gap": [{"spin": "majority", "mean_eV": 0.62, "range_eV": [0.51, 0.69], "filled_percent": 100, "on_the_dopant_percent": 21, "on_its_neighbours_percent": 24, "can_hold_electrons": 3}, {"spin": "minority", "mean_eV": 0.96, "range_eV": [0.75, 1.12], "filled_percent": 67, "on_the_dopant_percent": 22, "on_its_neighbours_percent": 27, "can_hold_electrons": 3}], "energies_looked_at_eV": [-1.3, 6.6]}, "LAK, a meta-GGA made for gaps and bonding": {"k_mesh": "3×3×3, through Γ", "spin": "It was started with a moment, and the array's moments are all parallel. An edge's level is the two spins' mean.", "outcome": "It gives no free carriers to the host's bands. The Fermi level lies in a partly filled band of the dopant's own making.", "moment_bohr_magnetons": {"cell": 1.0, "in_the_dopant's_sphere": 0.18, "in_its_neighbours'": 0.16}, "undoped_gap_eV": 2.7, "conduction_edge": {"shift_eV": 0.102, "weight_kept_percent": 94, "on_the_dopant_percent": 0.7, "minority_spin_over_majority_eV": 0.013}, "valence_edge": {"note": "It isn't well defined, since the dopant spreads its weight over levels that lie well apart.", "split_in_the_majority_spin_between": [{"shift_eV": -0.148, "weight_percent": 68}, {"shift_eV": 0.639, "weight_percent": 26}]}, "valence_band_at_the_level_that_one_hole_for_each_dopant_would_reach": {"slope_over_the_undoped_band's": 0.91, "at_each_pair_of_k_points": [0.91, 0.92], "with_only_the_seven_nearest_put_down_to_the_array": 0.89, "with_the_array's_own_slowing": 0.65, "weight_kept_percent": 73, "on_the_dopant_percent": 0.6, "mostly_in_its_shell": "p", "on_the_replaced_atom_when_undoped_percent": 1.6}, "impurity_bands_in_the_gap": [{"spin": "majority", "mean_eV": 0.58, "range_eV": [0.46, 0.64], "filled_percent": 100, "on_the_dopant_percent": 22, "on_its_neighbours_percent": 25, "can_hold_electrons": 3}, {"spin": "minority", "mean_eV": 0.9, "range_eV": [0.67, 1.06], "filled_percent": 67, "on_the_dopant_percent": 23, "on_its_neighbours_percent": 27, "can_hold_electrons": 3}], "energies_looked_at_eV": [-1.3, 6.3]}, "no_result": {"HSE06": "It wasn't run in this cell."}, "agreement": "The methods agree on the number of free carriers."}, "run_times": ["PBEsol relaxation of a doped cell in VASP, 6 runs (72 atoms): 143 to 478 s each on 8 vCPUs (AMD EPYC, Intel Xeon).", "r²SCAN relaxation of a doped cell in VASP, 6 runs (72 to 96 atoms): 1,097 to 4,996 s each on 32 vCPUs (AMD EPYC, Intel Xeon).", "r²SCAN bands of the doped cell in VASP (96 atoms): 2,466 s on 32 vCPUs (AMD EPYC).", "r²SCAN bands of the undoped cell in VASP (96 atoms): 610 s on 32 vCPUs (AMD EPYC).", "TASK bands of the doped cell in VASP (96 atoms): 2,551 s on 32 vCPUs (AMD EPYC).", "TASK bands of the undoped cell in VASP (96 atoms): 1,503 s on 32 vCPUs (AMD EPYC).", "LAK bands of the doped cell in VASP (96 atoms): 1,688 s on 32 vCPUs (Intel Xeon).", "LAK bands of the undoped cell in VASP (96 atoms): 934 s on 32 vCPUs (AMD EPYC).", "r²SCAN stress of the doped cell in VASP (96 atoms): 3,131 s on 32 vCPUs (AMD EPYC).", "r²SCAN stress of the undoped cell in VASP (96 atoms): 964 s on 32 vCPUs (AMD EPYC)."]}